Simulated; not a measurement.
{"film": "borophosphosilicate glass with three B and two P to 14 Si", "gas": "H₂O", "bond": "P–O", "reaction": "P–O + H₂O → P–OH + H–O", "method": "Plane-wave PAW DFT in VASP 6.6.1, at Γ, in fixed periodic cells with one molecule and no spin. The learned potential PET-MAD, with D3(BJ), proposed paths from each bond's roomiest sides, chose the bonds that DFT repeats, and chose the optimiser's steps. r²SCAN+rVV10 converged every minimum and saddle on its own forces at 400 eV, and relaxed down both sides of each saddle. Vibrations, and the energies that an outcome or a doubt quotes, are also at those settings. The other energies are single points at those structures, at 600 eV and with harder PAW datasets for most non-metals, in r²SCAN+rVV10, r²SCAN, rev-vdW-DF2 and PBE0-D3(BJ), of which the last three may prefer other structures. The top and the products were also tried as a triplet and with opposed spins, in r²SCAN+rVV10.", "cells": "The film is modelled by 5 periodic cells, with no surface, which were chosen from 12 for a low energy and a wide gap. Each was built from chosen groups, with no dangling bond, by Wooten, Winer and Weaire's bond switching on our own rough springs, at a chosen 2.18 g/cm³, so its chemistry is assumed, and a deposited film has more defects. The learned potential PET-MAD-S 1.6 then relaxed each, with or without a brief anneal, and kept whichever of 40 or more local disturbances lowered it, and r²SCAN+rVV10 relaxed it to zero stress. This record uses 3 of them, with their atoms relaxed again in VASP.", "atoms_in_a_cell": {"Si": 28, "B": 6, "P": 4, "O": 75}, "check_against_measurements": "These reactions missed our check against the literature, which is thin, and covers only H₂O and H₂ at Si–O, Ge–O, Si–Si and Si–N. With zero-point energies, r²SCAN+rVV10's lowest energies of reaction were 0.5 to 1.6 eV under four measured enthalpies, in silica, a sodium silicate and amorphous silicon, with one sign right. That mean error of 1.1 eV, or 530% of their size, misses both our first mark of 35% and the looser 0.3 eV that replaced it. Looking afterwards, we found each measured value between our lowest and typical ones, so these quickly made cells' most strained bonds are probably weaker than those that such measurements see. Only two of three measured orders were right, as H₂ came out harder to free from silicon than from its nitride. Two barriers met their mark of 25% on average, which says little: H₂'s release from silicon was 36% too high, and SiO₂'s typical barrier for H₂O matched a value that a model only extrapolates from the growth of cracks.", "known_errors": "In 14 such reactions of small molecules, all four functionals put the top too low against CCSD(T), by 0.16 to 0.23 eV on average (12 to 18%). So their agreement doesn't bound the error, and a rate may be 10³ to 10⁴ times too high at 25 °C, though tunnelling would raise the true one. Their energies of reaction were 0.03 to 0.05 eV off (4 to 8%). At 26 bonds in films, none of them a sulphide or selenide, our second DFT code agreed in r²SCAN+rVV10 to about 0.01 eV (1 to 2%). So did a 2×2×2 mesh, but for In₂O₃ and silicon's Si–Si, where it was 0.05 to 0.08 eV higher (3 to 13%). The search can miss the molecule's lowest pose near a bond, which leaves a barrier too low. The rest is by the learned potential. In a cell twice as wide, tops moved by 0.05 eV on average (3%) and products by 0.08 eV (13%), mostly down. The choice of random bonds leaves a typical value unsure by about 0.2 eV (11% of a top, and 27% of an energy of reaction), and a lowest value depends on these cells' few most strained bonds. In eight cases of silicon's compounds with no metal, a search with twice the effort moved no lowest or median top or energy of reaction by over 0.07 eV (7% of their mean size).", "definitions": "The molecule H–Y splits across one of the film's bonds M–X, to give M–Y and X–H. Here M is P, X is O, and Y is the molecule's O. Paths on which the molecule first adds to M's P=O, whose O then passes H to X, were searched too. Energies over the free gas include the strain of making room in a cell of fixed volume, which a surface would spare, and which can outweigh the bonds' own energies in a dense film or for a large molecule. The molecule reacts alone, inside the film. A second molecule, a surface, a charge or a radical can lower the barrier greatly. Other reactions, as where H goes to an atom that isn't bonded to M, weren't searched, and may be easier or end lower. These products too may lie lower once they have moved further apart. The top is the path's highest saddle, and the barrier counts from the lowest minimum found before it, which is usually the intact molecule near the bond or bound to M. Its way through the film to that minimum isn't included, and may be the slower step. The potential also proposed other forms of the molecule and of the products near the path's two ends, and the ways between those and the path weren't followed. The energy of reaction is that of the products' lowest form found. Where the film relaxed lower once the gas was taken away, energies count from that. Rates are for one bond, by harmonic transition-state theory, with no tunnelling or back reaction. Only the molecule, M, X and X's own H vibrate, none more softly than 60 cm⁻¹. A prefactor goes with the barrier as given, and so holds the zero-point term. The rate at 1 bar is the rate once there times the chance that a molecule is there, in equilibrium with an ideal gas, and free energies have each gas at 1 bar. The film needn't last at these temperatures.", "search": "The cells have 36 such bonds. The potential searched 24 at random, and 12 more whose tops or products were their cell's lowest in a quicker look at the rest. At the random ones it found a saddle at 24. Those counts aren't DFT's. Where like gases had a path by way of P=O at a bond, their saddles were tried there too, and the run times include those gases' searches. A bond's products may be those of another path there, with Y on another side of P.", "summary_eV": {"the lowest top over the free gas": {"r²SCAN+rVV10": 0.58, "r²SCAN": 0.82, "rev-vdW-DF2": 0.64, "PBE0-D3(BJ)": 0.75, "note": "The path's stretches weren't all joined by saddles' own descents, so it may have a further hump."}, "the barrier at the bond with the lowest top": {"r²SCAN+rVV10": 1.56, "r²SCAN": 1.6, "rev-vdW-DF2": 1.59, "PBE0-D3(BJ)": 1.66, "note": "The path's stretches weren't all joined by saddles' own descents, so it may have a further hump."}, "the lowest energy of reaction": {"r²SCAN+rVV10": -0.81, "r²SCAN": -0.61, "rev-vdW-DF2": -0.66, "PBE0-D3(BJ)": -0.7}, "a typical top over the free gas": {"r²SCAN+rVV10": 0.93, "r²SCAN": 1.15, "rev-vdW-DF2": 0.98, "PBE0-D3(BJ)": 1.1, "note": "It's over 3 bonds. A doubt at one of them: The path's stretches weren't all joined by saddles' own descents, so it may have a further hump. A doubt at one of them: The path's stretches weren't all joined by saddles' own descents, so it may have a further hump. A doubt at one of them: The path's stretches weren't all joined by saddles' own descents, so it may have a further hump."}, "a typical barrier": {"r²SCAN+rVV10": 1.7, "r²SCAN": 1.72, "rev-vdW-DF2": 1.67, "PBE0-D3(BJ)": 1.79, "note": "It's over 3 bonds. A doubt at one of them: The path's stretches weren't all joined by saddles' own descents, so it may have a further hump. A doubt at one of them: The path's stretches weren't all joined by saddles' own descents, so it may have a further hump. A doubt at one of them: The path's stretches weren't all joined by saddles' own descents, so it may have a further hump."}, "a typical energy of reaction": {"r²SCAN+rVV10": -0.49, "r²SCAN": -0.29, "rev-vdW-DF2": -0.36, "PBE0-D3(BJ)": -0.4, "note": "It's over 3 bonds."}}, "methods_agree_on": {"the sign of the lowest energy of reaction": true, "the sign of a typical energy of reaction": true, "the order of the bonds' tops": true, "the order of their energies of reaction": true}, "bonds": [{"cell": 1, "atoms_M_and_X": [35, 89], "chosen_for": "being typical", "outcome": "The path has 2 saddles. On the way H rests on another atom than X. The barrier counts from another minimum of the molecule's, which lies 0.47 eV under the path's start. The molecule rests on another atom than M, and the barrier includes its move from there, where it may split more easily.", "over_the_free_gas_and_the_bare_film_eV": {"before the top": {"r²SCAN+rVV10": -0.98, "r²SCAN": -0.78, "rev-vdW-DF2": -0.95, "PBE0-D3(BJ)": -0.91}, "top": {"r²SCAN+rVV10": 0.85, "r²SCAN": 1.07, "rev-vdW-DF2": 0.86, "PBE0-D3(BJ)": 1.03}, "products": {"r²SCAN+rVV10": -0.56, "r²SCAN": -0.35, "rev-vdW-DF2": -0.4, "PBE0-D3(BJ)": -0.48}}, "barrier_eV": {"r²SCAN+rVV10": 1.83, "r²SCAN": 1.85, "rev-vdW-DF2": 1.81, "PBE0-D3(BJ)": 1.94}, "r²SCAN+rVV10": {"zero-point_energies_to_add_eV": {"before the top": 0.14, "top": 0.07, "products": 0.1}, "top's_imaginary_wavenumber_with_the_rest_of_the_film_held_per_cm": 59, "each_step's_start,_saddle_and_end_over_the_path's_start,_at_the_search's_settings,_eV": [[0.0, 1.37, 1.15], [0.91, 1.47, 0.05]], "bare_film": {"M's_neighbours_Å": "O 1.46, O 1.56, O 1.57, O 1.58", "X's_neighbours_Å": "P 1.56, Si 1.63", "angles_at_X_from_M_degrees": [151], "distances_Å": {"M–X": 1.56}, "Bader_charges": {"M": 3.76, "X": -1.6}, "gap_at_Γ_eV": {"r²SCAN+rVV10": 5.78, "PBE0-D3(BJ)": 7.81}}, "before the top": {"distances_Å": {"M–X": 1.54, "M–Y": 3.71, "Y–H": 1.0, "X–H": 4.0}, "Bader_charges": {"M": 3.79, "X": -1.6, "Y": -1.42, "H": 0.7}, "Y's_neighbours_Å": "H 0.98, H 1.00, Si 1.88", "other_bonds_changed": {"made": {"Si–O(Y)": 1}}, "gap_at_Γ_eV": {"r²SCAN+rVV10": 5.75, "PBE0-D3(BJ)": 7.79}}, "top": {"distances_Å": {"M–X": 2.19, "M–Y": 1.61, "Y–H": 3.2, "X–H": 1.57}, "Bader_charges": {"M": 3.71, "X": -1.5, "Y": -1.42, "H": 0.68}, "other_bonds_changed": {"made": {"O–H(H)": 1}}, "gap_at_Γ_eV": {"r²SCAN+rVV10": 5.4, "PBE0-D3(BJ)": 7.41}}, "products": {"distances_Å": {"M–X": 3.58, "M–Y": 1.57, "Y–H": 3.99, "X–H": 0.99}, "Bader_charges": {"M": 3.76, "X": -1.52, "Y": -1.43, "H": 0.7}, "Y's_neighbours_Å": "H 0.98, P 1.57", "gap_at_Γ_eV": {"r²SCAN+rVV10": 5.77, "PBE0-D3(BJ)": 7.79}}, "atoms_about_M_at_the_top_Å": "P(M) 0.00 0.00 0.00; O 0.44 1.47 0.22; O 1.11 -1.05 -0.31; O -1.50 0.13 -0.44; O(Y) -0.23 -0.51 1.51; H(H) 1.31 -0.84 -1.28; O(X) 0.51 0.22 -2.12; H 0.19 -1.36 1.72; Si 1.58 2.05 1.25; Si -2.80 0.48 0.54; O -0.53 -2.72 -1.67; O -2.39 1.27 1.89; Si 0.18 -0.18 -3.62; O -0.82 0.66 3.96; O -0.71 -1.56 -3.74; O -0.70 0.93 -4.43; O 1.51 -0.41 -4.56", "rates": {"25 °C": {"log10_prefactor_per_s": 13.9, "log10_rate_once_there_per_s": -17.0, "log10_rate_at_1_bar_per_s": -17.0, "its_range_over_the_methods": [-18.9, -16.6], "free_energy_of_reaction_eV": -0.02}, "400 °C": {"log10_prefactor_per_s": 13.6, "log10_rate_once_there_per_s": -0.1, "log10_rate_at_1_bar_per_s": -2.2, "its_range_over_the_methods": [-3.9, -2.2], "free_energy_of_reaction_eV": 0.59}, "900 °C": {"log10_prefactor_per_s": 13.5, "log10_rate_once_there_per_s": 5.6, "log10_rate_at_1_bar_per_s": 0.8, "its_range_over_the_methods": [-0.1, 0.8], "free_energy_of_reaction_eV": 1.36}}}, "doubts": ["Some of these results are doubtful; see the notes after them."], "notes_on_the_results": {"doubts": ["The path's stretches weren't all joined by saddles' own descents, so it may have a further hump."]}}, {"cell": 1, "atoms_M_and_X": [37, 82], "chosen_for": "a low top", "outcome": "The path has 3 saddles. On the way H rests on another atom than X. The barrier counts from another minimum of the molecule's, which lies 0.48 eV under the path's start. The molecule rests on another atom than M, and the barrier includes its move from there, where it may split more easily. With the rest of the film held, the reacting atoms have no unstable vibration at the top, so their softest stands in for it, and any rate is rougher.", "over_the_free_gas_and_the_bare_film_eV": {"before the top": {"r²SCAN+rVV10": -0.98, "r²SCAN": -0.78, "rev-vdW-DF2": -0.95, "PBE0-D3(BJ)": -0.91}, "top": {"r²SCAN+rVV10": 0.58, "r²SCAN": 0.82, "rev-vdW-DF2": 0.64, "PBE0-D3(BJ)": 0.75}, "products": {"r²SCAN+rVV10": -0.43, "r²SCAN": -0.21, "rev-vdW-DF2": -0.38, "PBE0-D3(BJ)": -0.29}}, "barrier_eV": {"r²SCAN+rVV10": 1.56, "r²SCAN": 1.6, "rev-vdW-DF2": 1.59, "PBE0-D3(BJ)": 1.66}, "r²SCAN+rVV10": {"zero-point_energies_to_add_eV": {"before the top": 0.14, "top": 0.1, "products": 0.11}, "each_step's_start,_saddle_and_end_over_the_path's_start,_at_the_search's_settings,_eV": [[0.0, 1.14, 1.13], [1.13, 1.13, 1.04], [0.8, 1.06, 0.16]], "bare_film": {"M's_neighbours_Å": "O 1.45, O 1.57, O 1.58, O 1.58", "X's_neighbours_Å": "P 1.58, Si 1.66", "angles_at_X_from_M_degrees": [125], "distances_Å": {"M–X": 1.58}, "Bader_charges": {"M": 3.75, "X": -1.59}, "gap_at_Γ_eV": {"r²SCAN+rVV10": 5.78, "PBE0-D3(BJ)": 7.81}}, "before the top": {"distances_Å": {"M–X": 1.57, "M–Y": 4.15, "Y–H": 0.98, "X–H": 3.95}, "Bader_charges": {"M": 3.77, "X": -1.59, "Y": -1.42, "H": 0.7}, "Y's_neighbours_Å": "H 0.98, H 1.00, Si 1.88", "other_bonds_changed": {"made": {"Si–O(Y)": 1}}, "gap_at_Γ_eV": {"r²SCAN+rVV10": 5.75, "PBE0-D3(BJ)": 7.79}}, "top": {"distances_Å": {"M–X": 1.55, "M–Y": 2.51, "Y–H": 1.61, "X–H": 3.28}, "Bader_charges": {"M": 3.78, "X": -1.58, "Y": -1.43, "H": 0.68}, "other_bonds_changed": {"made": {"Si–O(Y)": 1, "O–H(H)": 1}}, "gap_at_Γ_eV": {"r²SCAN+rVV10": 5.61, "PBE0-D3(BJ)": 7.68}}, "products": {"distances_Å": {"M–X": 2.95, "M–Y": 1.55, "Y–H": 2.93, "X–H": 0.99}, "Bader_charges": {"M": 3.76, "X": -1.5, "Y": -1.45, "H": 0.68}, "Y's_neighbours_Å": "H 0.99, P 1.55", "gap_at_Γ_eV": {"r²SCAN+rVV10": 5.77, "PBE0-D3(BJ)": 7.8}}, "atoms_about_M_at_the_top_Å": "P(M) 0.00 0.00 0.00; O 0.07 -0.49 1.44; O 0.01 1.53 -0.16; O(X) -1.34 -0.44 -0.64; O 1.15 -0.59 -0.85; H(H) 0.82 1.82 0.37; O(Y) 1.90 1.05 1.27; B 1.64 -1.87 -1.16; Si -2.60 0.64 -0.93; Si 1.35 -0.03 2.60; H 2.75 0.83 0.87; O -2.97 1.25 0.51; O -2.04 1.76 -1.95; O 2.61 1.71 -2.03; O 2.72 -0.91 2.60; O -3.83 -0.21 -1.54; O 1.56 1.26 3.64; O 4.11 2.23 -0.05; Si 2.90 2.15 3.63; O 4.07 1.80 2.57", "rates": {"25 °C": {"log10_prefactor_per_s": 13.2, "log10_rate_once_there_per_s": -13.2, "log10_rate_at_1_bar_per_s": -13.2, "its_range_over_the_methods": [-14.8, -13.2], "free_energy_of_reaction_eV": 0.13}, "400 °C": {"log10_prefactor_per_s": 13.0, "log10_rate_once_there_per_s": 1.3, "log10_rate_at_1_bar_per_s": -0.7, "its_range_over_the_methods": [-2.5, -0.7], "free_energy_of_reaction_eV": 0.76}, "900 °C": {"log10_prefactor_per_s": 13.0, "log10_rate_once_there_per_s": 6.3, "log10_rate_at_1_bar_per_s": 1.5, "its_range_over_the_methods": [0.5, 1.5], "free_energy_of_reaction_eV": 1.57}}}, "doubts": ["Some of these results are doubtful; see the notes after them."], "notes_on_the_results": {"doubts": ["The path's stretches weren't all joined by saddles' own descents, so it may have a further hump."]}}, {"cell": 2, "atoms_M_and_X": [37, 79], "chosen_for": "being typical", "outcome": "The path has 3 saddles. On the way H rests on another atom than X. The barrier counts from another minimum of the molecule's, which lies 0.03 eV under the path's start. With the rest of the film held, the reacting atoms have no unstable vibration at the top, so their softest stands in for it, and any rate is rougher. The products' lowest form is 0.08 eV under the path's own end.", "over_the_free_gas_and_the_bare_film_eV": {"before the top": {"r²SCAN+rVV10": -0.62, "r²SCAN": -0.44, "rev-vdW-DF2": -0.52, "PBE0-D3(BJ)": -0.54}, "top": {"r²SCAN+rVV10": 0.89, "r²SCAN": 1.11, "rev-vdW-DF2": 0.96, "PBE0-D3(BJ)": 1.02}, "products": {"r²SCAN+rVV10": -0.39, "r²SCAN": -0.18, "rev-vdW-DF2": -0.28, "PBE0-D3(BJ)": -0.27}}, "barrier_eV": {"r²SCAN+rVV10": 1.51, "r²SCAN": 1.55, "rev-vdW-DF2": 1.49, "PBE0-D3(BJ)": 1.56}, "r²SCAN+rVV10": {"zero-point_energies_to_add_eV": {"before the top": 0.08, "top": 0.11, "products": 0.11}, "each_step's_start,_saddle_and_end_over_the_path's_start,_at_the_search's_settings,_eV": [[0.0, 1.34, 1.11], [1.28, 1.45, 1.11], [1.08, 1.38, 0.28]], "bare_film": {"M's_neighbours_Å": "O 1.46, O 1.55, O 1.57, O 1.59", "X's_neighbours_Å": "P 1.59, Si 1.65", "angles_at_X_from_M_degrees": [129], "distances_Å": {"M–X": 1.59}, "Bader_charges": {"M": 3.75, "X": -1.6}, "gap_at_Γ_eV": {"r²SCAN+rVV10": 5.71, "PBE0-D3(BJ)": 7.73}}, "before the top": {"distances_Å": {"M–X": 1.59, "M–Y": 4.72, "Y–H": 0.98, "X–H": 5.12}, "Bader_charges": {"M": 3.75, "X": -1.6, "Y": -1.27, "H": 0.64}, "Y's_neighbours_Å": "H 0.97, H 0.98", "gap_at_Γ_eV": {"r²SCAN+rVV10": 5.26, "PBE0-D3(BJ)": 7.4}}, "top": {"distances_Å": {"M–X": 2.25, "M–Y": 1.59, "Y–H": 3.36, "X–H": 2.3}, "Bader_charges": {"M": 3.76, "X": -1.53, "Y": -1.42, "H": 0.69}, "other_bonds_changed": {"made": {"O–H(H)": 1}}, "gap_at_Γ_eV": {"r²SCAN+rVV10": 5.21, "PBE0-D3(BJ)": 7.24}}, "products": {"distances_Å": {"M–X": 3.84, "M–Y": 1.57, "Y–H": 5.85, "X–H": 0.97}, "Bader_charges": {"M": 3.76, "X": -1.45, "Y": -1.43, "H": 0.64}, "Y's_neighbours_Å": "H 0.98, P 1.57", "gap_at_Γ_eV": {"r²SCAN+rVV10": 5.73, "PBE0-D3(BJ)": 7.76}}, "atoms_about_M_at_the_top_Å": "P(M) 0.00 0.00 0.00; O 0.17 1.02 1.12; O 0.12 0.44 -1.46; O 0.37 -1.47 0.34; O(Y) -1.59 -0.06 0.03; H -1.91 -0.21 0.94; H(H) 1.33 -1.69 0.40; O(X) 2.22 0.38 -0.09; Si -0.33 -0.32 -2.86; Si 1.29 1.77 2.04; O -2.21 -1.85 1.84; Si 3.36 -0.61 -0.54; O 3.02 -2.07 0.18; O 2.42 0.83 2.65; O -2.46 -2.84 -0.64; Si -3.27 -2.31 0.65; O 3.37 -0.82 -2.19; O -4.26 -1.08 0.35; O 4.89 -0.30 -0.10; Si 3.53 -3.42 0.92", "rates": {"25 °C": {"log10_prefactor_per_s": 11.0, "log10_rate_once_there_per_s": -14.6, "log10_rate_at_1_bar_per_s": -14.6, "its_range_over_the_methods": [-15.8, -14.2], "free_energy_of_reaction_eV": 0.16}, "400 °C": {"log10_prefactor_per_s": 10.9, "log10_rate_once_there_per_s": -0.4, "log10_rate_at_1_bar_per_s": -2.9, "its_range_over_the_methods": [-4.5, -2.9], "free_energy_of_reaction_eV": 0.77}, "900 °C": {"log10_prefactor_per_s": 10.8, "log10_rate_once_there_per_s": 4.3, "log10_rate_at_1_bar_per_s": 0.3, "its_range_over_the_methods": [-0.6, 0.3], "free_energy_of_reaction_eV": 1.52}}}, "doubts": ["Some of these results are doubtful; see the notes after them."], "notes_on_the_results": {"doubts": ["The path's stretches weren't all joined by saddles' own descents, so it may have a further hump."]}}, {"cell": 2, "atoms_M_and_X": [38, 95], "chosen_for": "a low top", "outcome": "The path has 2 saddles. On the way H rests on another atom than X. With the rest of the film held, the reacting atoms have no unstable vibration at the top, so their softest stands in for it, and any rate is rougher. The products' lowest form is 0.11 eV under the path's own end.", "over_the_free_gas_and_the_bare_film_eV": {"before the top": {"r²SCAN+rVV10": -0.55, "r²SCAN": -0.36, "rev-vdW-DF2": -0.4, "PBE0-D3(BJ)": -0.46}, "top": {"r²SCAN+rVV10": 0.68, "r²SCAN": 0.89, "rev-vdW-DF2": 0.72, "PBE0-D3(BJ)": 0.81}, "products": {"r²SCAN+rVV10": -0.32, "r²SCAN": -0.11, "rev-vdW-DF2": -0.22, "PBE0-D3(BJ)": -0.19}}, "barrier_eV": {"r²SCAN+rVV10": 1.23, "r²SCAN": 1.25, "rev-vdW-DF2": 1.12, "PBE0-D3(BJ)": 1.28}, "r²SCAN+rVV10": {"zero-point_energies_to_add_eV": {"before the top": 0.1, "top": 0.06, "products": 0.1}, "each_step's_start,_saddle_and_end_over_the_path's_start,_at_the_search's_settings,_eV": [[0.0, 0.91, 0.35], [0.61, 1.18, 0.33]], "bare_film": {"M's_neighbours_Å": "O 1.46, O 1.56, O 1.57, O 1.57", "X's_neighbours_Å": "P 1.57, Si 1.64", "angles_at_X_from_M_degrees": [128], "distances_Å": {"M–X": 1.57}, "Bader_charges": {"M": 3.76, "X": -1.6}, "gap_at_Γ_eV": {"r²SCAN+rVV10": 5.71, "PBE0-D3(BJ)": 7.73}}, "before the top": {"distances_Å": {"M–X": 1.57, "M–Y": 3.14, "Y–H": 0.97, "X–H": 4.33}, "Bader_charges": {"M": 3.76, "X": -1.6, "Y": -1.26, "H": 0.63}, "Y's_neighbours_Å": "H 0.97, H 0.98", "gap_at_Γ_eV": {"r²SCAN+rVV10": 5.35, "PBE0-D3(BJ)": 7.48}}, "top": {"distances_Å": {"M–X": 2.32, "M–Y": 1.57, "Y–H": 3.26, "X–H": 1.64}, "Bader_charges": {"M": 3.77, "X": -1.52, "Y": -1.41, "H": 0.67}, "other_bonds_changed": {"made": {"O–H(H)": 1}}, "gap_at_Γ_eV": {"r²SCAN+rVV10": 5.09, "PBE0-D3(BJ)": 7.08}}, "products": {"distances_Å": {"M–X": 3.04, "M–Y": 1.56, "Y–H": 4.37, "X–H": 0.96}, "Bader_charges": {"M": 3.74, "X": -1.46, "Y": -1.45, "H": 0.65}, "Y's_neighbours_Å": "H 1.00, P 1.56", "gap_at_Γ_eV": {"r²SCAN+rVV10": 5.58, "PBE0-D3(BJ)": 7.6}}, "atoms_about_M_at_the_top_Å": "P(M) 0.00 0.00 0.00; O -0.07 -1.53 -0.06; O 1.08 0.54 -0.97; O -1.37 0.71 0.16; O(Y) 0.67 0.29 1.40; H(H) -1.81 0.45 -0.72; H 0.06 0.52 2.12; O(X) -1.13 -0.30 -2.01; Si 1.96 1.94 -0.94; Si -1.08 -2.77 -0.44; O 1.11 2.88 0.06; Si -1.33 0.76 -3.16; O -2.63 -2.40 -0.62; O -1.26 2.27 -2.55; O -2.86 3.19 -0.63; O -0.29 0.66 -4.46; O -2.82 0.57 -3.83", "rates": {"25 °C": {"log10_prefactor_per_s": 12.8, "log10_rate_once_there_per_s": -8.0, "log10_rate_at_1_bar_per_s": -8.1, "its_range_over_the_methods": [-10.9, -8.0], "free_energy_of_reaction_eV": 0.23}, "400 °C": {"log10_prefactor_per_s": 12.3, "log10_rate_once_there_per_s": 3.1, "log10_rate_at_1_bar_per_s": -0.7, "its_range_over_the_methods": [-2.3, -0.7], "free_energy_of_reaction_eV": 0.83}, "900 °C": {"log10_prefactor_per_s": 12.1, "log10_rate_once_there_per_s": 6.8, "log10_rate_at_1_bar_per_s": 1.8, "its_range_over_the_methods": [0.9, 1.8], "free_energy_of_reaction_eV": 1.6}}}, "doubts": ["Some of these results are doubtful; see the notes after them."], "notes_on_the_results": {"doubts": ["The path's stretches weren't all joined by saddles' own descents, so it may have a further hump."]}}, {"cell": 3, "atoms_M_and_X": [36, 85], "chosen_for": "low products", "outcome": "The path has 4 saddles. On the way H rests on another atom than X. The barrier counts from another minimum of the molecule's, which lies 0.02 eV under the path's start. With the rest of the film held, the reacting atoms have no unstable vibration at the top, so their softest stands in for it, and any rate is rougher. The products' lowest form is 0.18 eV under the path's own end.", "over_the_free_gas_and_the_bare_film_eV": {"before the top": {"r²SCAN+rVV10": -0.22, "r²SCAN": 0.0, "rev-vdW-DF2": 0.01, "PBE0-D3(BJ)": -0.07}, "top": {"r²SCAN+rVV10": 0.8, "r²SCAN": 1.02, "rev-vdW-DF2": 0.69, "PBE0-D3(BJ)": 1.0}, "products": {"r²SCAN+rVV10": -0.81, "r²SCAN": -0.61, "rev-vdW-DF2": -0.66, "PBE0-D3(BJ)": -0.7}}, "barrier_eV": {"r²SCAN+rVV10": 1.02, "r²SCAN": 1.02, "rev-vdW-DF2": 0.68, "PBE0-D3(BJ)": 1.07}, "r²SCAN+rVV10": {"zero-point_energies_to_add_eV": {"before the top": 0.11, "top": 0.1, "products": 0.12}, "each_step's_start,_saddle_and_end_over_the_path's_start,_at_the_search's_settings,_eV": [[0.0, 0.56, 0.17], [0.17, 0.21, 0.12], [0.0, 0.92, 0.36], [0.36, 0.48, -0.49]], "bare_film": {"M's_neighbours_Å": "O 1.46, O 1.56, O 1.57, O 1.58", "X's_neighbours_Å": "P 1.58, Si 1.65", "angles_at_X_from_M_degrees": [122], "distances_Å": {"M–X": 1.58}, "Bader_charges": {"M": 3.74, "X": -1.59}, "gap_at_Γ_eV": {"r²SCAN+rVV10": 5.61, "PBE0-D3(BJ)": 7.63}}, "before the top": {"distances_Å": {"M–X": 1.58, "M–Y": 2.76, "Y–H": 0.97, "X–H": 3.65}, "Bader_charges": {"M": 3.75, "X": -1.59, "Y": -1.3, "H": 0.61}, "Y's_neighbours_Å": "H 0.97, H 0.99", "gap_at_Γ_eV": {"r²SCAN+rVV10": 5.67, "PBE0-D3(BJ)": 7.72}}, "top": {"distances_Å": {"M–X": 2.19, "M–Y": 1.56, "Y–H": 3.46, "X–H": 2.32}, "Bader_charges": {"M": 3.71, "X": -1.49, "Y": -1.4, "H": 0.68}, "other_bonds_changed": {"made": {"O–H(H)": 1}}, "gap_at_Γ_eV": {"r²SCAN+rVV10": 5.63, "PBE0-D3(BJ)": 7.71}}, "products": {"distances_Å": {"M–X": 3.19, "M–Y": 1.54, "Y–H": 4.04, "X–H": 0.97}, "Bader_charges": {"M": 3.81, "X": -1.45, "Y": -1.44, "H": 0.64}, "Y's_neighbours_Å": "H 0.99, P 1.54", "other_bonds_changed": {"made": {"Si–O": 1}}, "gap_at_Γ_eV": {"r²SCAN+rVV10": 5.61, "PBE0-D3(BJ)": 7.65}}, "atoms_about_M_at_the_top_Å": "P(M) 0.00 0.00 0.00; O 0.81 1.14 0.64; O(Y) -1.30 0.55 -0.66; O 0.92 -1.23 -0.33; O -0.71 -0.76 1.21; H -2.14 0.25 -0.26; O(X) 0.63 0.59 -2.01; H(H) 1.76 -1.05 -0.82; B 2.10 1.01 1.26; Si 0.35 -0.65 -3.01; O -0.75 -1.79 -2.58; O 3.19 0.94 0.47; O 3.24 -0.46 -1.70; B 1.42 2.31 -2.52; O 0.49 3.16 -1.93; Si 3.52 1.04 -1.13; O 2.66 2.15 -1.87; O 1.74 -1.47 -3.26; O -4.08 0.22 -0.84; B 3.00 -1.26 -2.81; O -0.12 0.04 -4.42; O 2.24 -3.80 -0.39; O 1.50 2.38 -3.94", "rates": {"25 °C": {"log10_prefactor_per_s": 12.7, "log10_rate_once_there_per_s": -4.6, "log10_rate_at_1_bar_per_s": -10.3, "its_range_over_the_methods": [-14.0, -8.3], "free_energy_of_reaction_eV": -0.24}, "400 °C": {"log10_prefactor_per_s": 12.5, "log10_rate_once_there_per_s": 4.8, "log10_rate_at_1_bar_per_s": -2.1, "its_range_over_the_methods": [-3.8, -1.3], "free_energy_of_reaction_eV": 0.38}, "900 °C": {"log10_prefactor_per_s": 12.4, "log10_rate_once_there_per_s": 8.0, "log10_rate_at_1_bar_per_s": 0.8, "its_range_over_the_methods": [-0.2, 1.3], "free_energy_of_reaction_eV": 1.16}}}, "doubts": ["Some of these results are doubtful; see the notes after them."], "notes_on_the_results": {"doubts": ["The path's stretches weren't all joined by saddles' own descents, so it may have a further hump."]}}, {"cell": 3, "atoms_M_and_X": [37, 64], "chosen_for": "being typical", "outcome": "The path has 2 saddles. On the way H rests on another atom than X. The molecule rests on another atom than M, and the barrier includes its move from there, where it may split more easily.", "over_the_free_gas_and_the_bare_film_eV": {"before the top": {"r²SCAN+rVV10": -0.71, "r²SCAN": -0.5, "rev-vdW-DF2": -0.6, "PBE0-D3(BJ)": -0.65}, "top": {"r²SCAN+rVV10": 1.05, "r²SCAN": 1.28, "rev-vdW-DF2": 1.11, "PBE0-D3(BJ)": 1.24}, "products": {"r²SCAN+rVV10": -0.53, "r²SCAN": -0.35, "rev-vdW-DF2": -0.42, "PBE0-D3(BJ)": -0.46}}, "barrier_eV": {"r²SCAN+rVV10": 1.76, "r²SCAN": 1.77, "rev-vdW-DF2": 1.7, "PBE0-D3(BJ)": 1.89}, "r²SCAN+rVV10": {"zero-point_energies_to_add_eV": {"before the top": 0.13, "top": 0.01, "products": 0.11}, "top's_imaginary_wavenumber_with_the_rest_of_the_film_held_per_cm": 635, "each_step's_start,_saddle_and_end_over_the_path's_start,_at_the_search's_settings,_eV": [[0.0, 1.83, 1.19], [1.03, 1.24, 0.23]], "bare_film": {"M's_neighbours_Å": "O 1.45, O 1.56, O 1.57, O 1.58", "X's_neighbours_Å": "P 1.56, Si 1.62", "angles_at_X_from_M_degrees": [147], "distances_Å": {"M–X": 1.56}, "Bader_charges": {"M": 3.77, "X": -1.61}, "gap_at_Γ_eV": {"r²SCAN+rVV10": 5.61, "PBE0-D3(BJ)": 7.63}}, "before the top": {"distances_Å": {"M–X": 1.55, "M–Y": 3.34, "Y–H": 1.04, "X–H": 2.8}, "Bader_charges": {"M": 3.8, "X": -1.6, "Y": -1.38, "H": 0.7}, "Y's_neighbours_Å": "H 0.97, H 1.04, B 1.59", "other_bonds_changed": {"made": {"B–O(Y)": 1}}, "gap_at_Γ_eV": {"r²SCAN+rVV10": 5.61, "PBE0-D3(BJ)": 7.62}}, "top": {"distances_Å": {"M–X": 1.55, "M–Y": 2.13, "Y–H": 1.39, "X–H": 2.7}, "Bader_charges": {"M": 3.73, "X": -1.6, "Y": -1.26, "H": 0.65}, "other_bonds_changed": {"made": {"O–H(H)": 1}}, "gap_at_Γ_eV": {"r²SCAN+rVV10": 4.99, "PBE0-D3(BJ)": 7.0}}, "products": {"distances_Å": {"M–X": 3.2, "M–Y": 1.56, "Y–H": 3.84, "X–H": 0.99}, "Bader_charges": {"M": 3.78, "X": -1.53, "Y": -1.42, "H": 0.7}, "Y's_neighbours_Å": "H 0.98, P 1.56", "gap_at_Γ_eV": {"r²SCAN+rVV10": 5.61, "PBE0-D3(BJ)": 7.64}}, "atoms_about_M_at_the_top_Å": "P(M) 0.00 0.00 0.00; O 1.00 1.14 0.23; O(X) 0.61 -1.37 -0.38; O -1.46 0.09 -0.55; O -0.40 -0.20 1.55; H(H) 1.23 1.22 -0.83; O(Y) 0.70 0.56 -1.93; H 0.18 1.24 -2.38; Si -2.23 -0.35 -1.95; Si 0.38 -0.78 2.86; Si 0.29 -2.95 -0.53; O -1.32 -1.22 -2.94; O -1.28 -3.28 -0.70; O 0.80 -3.58 0.86; O 0.56 3.74 -0.67; O 1.11 -3.57 -1.75; O 3.71 1.56 -1.46; B 3.30 0.97 -2.64; O 2.66 1.75 -3.55", "rates": {"25 °C": {"log10_prefactor_per_s": 14.8, "log10_rate_once_there_per_s": -15.0, "log10_rate_at_1_bar_per_s": -15.1, "its_range_over_the_methods": [-17.2, -14.3], "free_energy_of_reaction_eV": 0.03}, "400 °C": {"log10_prefactor_per_s": 14.1, "log10_rate_once_there_per_s": 0.9, "log10_rate_at_1_bar_per_s": -3.1, "its_range_over_the_methods": [-4.8, -3.1], "free_energy_of_reaction_eV": 0.66}, "900 °C": {"log10_prefactor_per_s": 13.9, "log10_rate_once_there_per_s": 6.3, "log10_rate_at_1_bar_per_s": 0.4, "its_range_over_the_methods": [-0.6, 0.4], "free_energy_of_reaction_eV": 1.48}}}, "doubts": ["Some of these results are doubtful; see the notes after them."], "notes_on_the_results": {"doubts": ["The path's stretches weren't all joined by saddles' own descents, so it may have a further hump."]}}], "run_times": ["r²SCAN+rVV10 relaxation of the film alone, in VASP, 3 runs (113 atoms): 338 to 734 s each on 16 vCPUs (AMD EPYC, Intel Xeon).", "a search for the reaction's paths with the learned potential PET-MAD and D3(BJ), 9 runs (115 to 116 atoms): 8,203 to 12,263 s each on 8 vCPUs (AMD EPYC).", "a search from other gases' saddles with the learned potential PET-MAD and D3(BJ), 3 runs (116 atoms): 3,295 to 3,689 s each on 8 vCPUs (AMD EPYC).", "a search for the ways between a path's saddles with the learned potential PET-MAD and D3(BJ), 3 runs (116 atoms): 871 to 1,265 s each on 8 vCPUs (Intel Xeon).", "r²SCAN+rVV10 search for the saddle and its two sides, in VASP, with the learned potential PET-MAD choosing the steps, 6 runs (116 atoms): 2,077 to 7,176 s each on 16 vCPUs (AMD EPYC, Intel Xeon).", "r²SCAN+rVV10 relaxation of the products, in VASP, with the learned potential PET-MAD choosing the steps, 6 runs (116 atoms): 216 to 587 s each on 16 vCPUs (AMD EPYC, Intel Xeon).", "single points in r²SCAN+rVV10, then rev-vdW-DF2, then r²SCAN, then PBE0-D3(BJ), in VASP, 22 runs (3 to 116 atoms): 158 to 1,695 s each on 16 vCPUs (AMD EPYC, Intel Xeon).", "r²SCAN+rVV10 vibrations of the reacting atoms, by finite differences, in VASP, 24 runs (113 to 116 atoms): 634 to 2,995 s each on 16 vCPUs (AMD EPYC, Intel Xeon).", "r²SCAN+rVV10 single points with no spin, opposed spins and as a triplet, in VASP, 12 runs (116 atoms): 640 to 3,128 s each on 16 vCPUs (AMD EPYC, Intel Xeon).", "r²SCAN+rVV10 relaxation of the film once the gas is taken out, in VASP, with the learned potential PET-MAD choosing the steps, 6 runs (113 atoms): 248 to 364 s each on 16 vCPUs (AMD EPYC, Intel Xeon).", "r²SCAN+rVV10 relaxation and vibrations of the free gas, in VASP (3 atoms): 507 s on 16 vCPUs (Intel Xeon)."]}